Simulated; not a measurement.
{"formula": "LiBaTiF6", "space_group": "C2/c", "property": "orbital make-up of the electronic states", "method": {"name": "r²SCAN+U (U = 1.4 eV on Ti), with Löwdin's projections of the states", "program": "our DFT code", "known_error": "In our tests on eleven compounds of Cr to Ni, VASP's U, which acts on other orbitals than our DFT code's, gave the d states 1 to 9 points more of the valence edge, in one made the lowest empty state another band's, and moved the d states' centre up by up to 0.4 eV and the anion's p down by up to 0.6 in the five where those were compared, while another choice of orbitals often changes a share by 10 to 60% of itself."}, "notes": ["Our DFT code projects the states on free atoms' orbitals, made orthogonal by Löwdin's method, and our own script averages over energy, so counts and shares are approximate.", "A shell's centre is the mean energy of the middle 80% of its filled states, over all its element's atoms, and its marks are the means around their 10% and 90% points. Its count includes its share of the bonds, so a formally empty shell has one too.", "What a shell has below the lowest energy that is counted, as in the 2s bands of N, O and F, is left out, so its count can be short.", "Energies are from the valence-band top, and states are counted down to −12 eV, or −17 for Ba 5p. A shell may have gaps between its marks, so its centre is a mean and needn't be a level. Weight in a distant band can pull a mark far out, and the centre too.", "The U lowers the filled states of the shell that it acts on and raises the empty ones, so these figures depend on its size.", "The shares of the highest filled and the lowest empty state are means over any states that are degenerate with them. Those within 0.3 eV can differ, since a flatter band nearby can outweigh that state.", "The rest of the states lies in shells that aren't named, such as most elements' outer s, or in no orbital, as between the atoms. Most metals' empty p shells aren't projected on, so their neighbours' counts and shares take in part of that weight.", "The empty d shell of Ba is projected on for the shares, and not for the counts.", "The d shell of Ba is wide enough to take in part of the neighbours' states, so its weight in the filled states can be too high.", "These states are calculated without spin–orbit coupling, which would split Ba 5p.", "The remaining notes are on the crystal's structure and ground state.", "In our tests on five chlorides and bromides, the gap in r²SCAN with a U was up to 1.5 eV too narrow. We have tested no fluoride, whose gap may be several eV too narrow.", "r²SCAN+U can choose the wrong magnetic order, or give one to a crystal that really has none.", "A U can give moments to a compound with one d electron that really has none, as it does the metal SrVO₃, and VO₂, whose ions really pair.", "With a U, an order of the d orbitals can distort a crystal far more than it really does."], "caution": "The crystal's structure or ground state is in some doubt; see the notes after the results.", "values": {"filled_shells": {"Ba 5p": {"electrons_per_atom": 5.9, "centre_eV": -12.79, "lower_mark_eV": -12.8, "upper_mark_eV": -11.5}, "Ti 3d": {"electrons_per_atom": 1.9, "centre_eV": -3.7, "lower_mark_eV": -6.8, "upper_mark_eV": 0.0}, "F 2p": {"electrons_per_atom": 5.7, "centre_eV": -5.71, "lower_mark_eV": -6.8, "upper_mark_eV": -4.9}}, "shares_within_0.3_eV_of_the_valence_band_top_percent": {"Ti 3d": 84, "F 2p": 14, "the rest": 2}, "shares_within_0.3_eV_of_the_conduction_band_bottom_percent": {"Ti 3d": 89, "F 2p": 9, "Ba 5d": 1, "the rest": 2}, "shares_of_the_highest_filled_state_percent": {"Ti 3d": 83, "F 2p": 15, "the rest": 2}, "shares_of_the_lowest_empty_state_percent": {"Ti 3d": 89, "F 2p": 9, "Ba 5d": 1, "the rest": 2}, "other_spins_edge_below_the_valence_band_top_eV": 4.65, "other_spins_edge_above_the_conduction_band_bottom_eV": 0.64, "top_and_bottom_have_opposite_spins": false}, "structure": {"cell": {"a": 5.296, "b": 9.241, "c": 11.124, "beta": 90.08}, "sites": [["Li", "4e", 0, 0.3291, 0.25], ["Ba", "4a", 0, 0, 0], ["Ti", "4e", 0, 0.6645, 0.25], ["F", "8f", 0.1188, 0.4978, 0.8496], ["F", "8f", 0.1771, 0.1905, 0.8489], ["F", "8f", 0.1907, 0.1879, 0.3515]], "relaxed_in": "r²SCAN+U (U = 1.4 eV on Ti)", "starting_structure": "a calculated one from the Alexandria database"}, "ground_state": {"method": "r²SCAN+U", "program": "our DFT code", "energy_above_hull_meV_per_atom": 21, "magnetic_order": "ferromagnetic", "kind_of_order_is_decided_in_this_method": false}, "notes_on_the_results": {"notes": ["The highest energy at which Ba 5p holds most of the states is −12.70 eV, and the next band begins 5.60 eV above that.", "The remaining notes are on the crystal's structure and ground state.", "The crystal's relaxation began in space group P-31c with 18 atoms in the primitive cell, and didn't keep that symmetry.", "The magnetic order is undecided, since the lowest states are too close to rank with confidence.", "The electrons with a U may settle in several states, and this is the lowest that a search found in this cell."]}, "run_times": {"this_property": ["Our DFT code, r²SCAN+U single point with density of states, 2 runs (18 atoms, 108 k-points, 720-point k-mesh for the density of states, spin-polarised): 1.7 to 2.1 min each on 16 vCPUs (Intel Xeon).", "Of these, the runs added for the analysis of the shells (methods run: r²SCAN+U) used 34 vCPU-minutes.", "Of these, the runs added for the analysis of the band edges (methods run: r²SCAN+U) used 27 vCPU-minutes.", "A calculation may also rest on runs that weren't added for it."]}}